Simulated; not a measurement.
{"formula": "Ca3Mg8Zn3", "space_group": "Immm", "property": "electric field gradients and quadrupole couplings", "method": {"name": "r²SCAN", "program": "dft", "known_error": "In our tests on 74 crystals, 83 quadrupole couplings of various elements lay typically 10% from the measured ones, and within 25% four times in five, though small ones can be far off."}, "notes": ["The gradients are for atoms at rest. Vzz is the tensor's principal value of largest size. A coupling is the size of eQVzz/h, for the isotope's tabulated quadrupole moment Q (Stone, IAEA, INDC(NDS)-0833, 2021). A site's number counts its element's sites in the structure's order."], "caution": "Some of these results are doubtful; see the notes after them.", "values": {"sites": {"Ca1": {"Vzz_1e21_V_per_m2": -0.5, "asymmetry": 0.56, "isotope": "43Ca", "quadrupole_coupling_size_MHz": 0.497, "highest_NQR_line_MHz": 0.103}, "Ca2": {"Vzz_1e21_V_per_m2": -0.85, "asymmetry": 0.27, "isotope": "43Ca", "quadrupole_coupling_size_MHz": 0.842, "highest_NQR_line_MHz": 0.179}, "Mg1": {"Vzz_1e21_V_per_m2": 1.06, "asymmetry": 0.32, "isotope": "25Mg", "quadrupole_coupling_size_MHz": 5.1, "highest_NQR_line_MHz": 1.5}, "Mg2": {"Vzz_1e21_V_per_m2": 0.82, "asymmetry": 0.91, "isotope": "25Mg", "quadrupole_coupling_size_MHz": 3.92, "highest_NQR_line_MHz": 1.05}, "Zn1": {"Vzz_1e21_V_per_m2": 0.95, "asymmetry": 0.61, "Vzz_axis": "along a", "isotope": "67Zn", "quadrupole_coupling_size_MHz": 2.81, "highest_NQR_line_MHz": 0.793}, "Zn2": {"Vzz_1e21_V_per_m2": 2.38, "asymmetry": 0.3, "Vzz_axis": "along b", "isotope": "67Zn", "quadrupole_coupling_size_MHz": 7.03, "highest_NQR_line_MHz": 2.07}}}, "structure": {"cell": {"a": 4.834, "b": 10.836, "c": 12.981}, "sites": [["Ca", "2a", 0, 0, 0], ["Ca", "4i", 0, 0, 0.2957], ["Mg", "8l", 0, 0.2952, 0.1233], ["Mg", "8l", 0, 0.357, 0.3616], ["Zn", "2d", 0.5, 0, 0.5], ["Zn", "4h", 0, 0.1526, 0.5]], "relaxed_in": "r²SCAN", "starting_structure": "a calculated one from the Alexandria database"}, "ground_state": {"method": "r²SCAN", "program": "dft", "energy_above_hull_meV_per_atom": 103, "magnetic_order": "none"}, "notes_on_the_results": {"notes": ["At Zn1, a coarser mesh of k-points changes the gradient by 10%.", "At Zn2, a coarser mesh of k-points changes the gradient by 8%.", "At Ca1, Ca2, Mg1 and Mg2, a coarser mesh of k-points may change the gradient by up to a quarter, or by 0.04 × 10²¹ V/m² where it is small.", "Where the asymmetry is near 1, Vzz's sign and axis say little."]}, "run_times": {"this_property": ["r²SCAN single point with electric field gradients, 2 runs (14 atoms): 7 s (288 k-points) and 10 s (640 k-points) on 16 vCPUs (AMD EPYC)."]}}